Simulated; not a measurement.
{"formula": "CsPrZnTe3", "space_group": "Cmcm", "property": "phonon spectrum", "method": {"name": "harmonic phonons by finite displacements in r²SCAN+rVV10", "program": "Our DFT code for the forces and phonopy 4.13 for the interpolation, with our own scripts for the force constants and sums", "known_error": "In our tests of r²SCAN on insulators without moments, the highest optical frequency at Γ, without any longitudinal shift, was typically 1.3% from the measured one (91 crystals) and the entropy at 298 K 1.2% (62), with nine in ten within about 6 and 4%, but one soft polar mode was 30% too low."}, "notes": ["The force constants are from frozen waves at 6 distinct wavevectors, on a superlattice that is at least 8 Å across.", "The LO–TO splitting is from Born charges and ε∞ found by perturbation theory in our DFT code with r²SCAN.", "The optical frequencies at Γ are without the shift of the longitudinal modes.", "On a superlattice under 10 Å across the displacements may be off by 5% or more, since it has few of the long waves on which they rest.", "The sums over the modes are given whether or not the crystal survives to each temperature, and leave out anharmonicity and thermal expansion.", "The sums also lack the part of the 4f electrons that are held in the core.", "An instability between the calculated wavevectors could be missed, as could a weak one to a uniform strain.", "The Debye temperature is that of a Debye spectrum with the same mean frequency, and can lie far from the usual one, which rests on the sound waves.", "The dispersion's lines are in the reciprocal axes of the conventional cell, and run from Γ up to the wave that doubles the primitive cell. A point with * is interpolated, which is least sure for the lowest branches, and can make a real mode imaginary. At ζ = 0 the longitudinal modes have their shift for that direction. On a superlattice under 10 Å across, a low mode with * can be off by half or more, as one was in our test of HfVGe.", "Wavevectors q are in the reciprocal axes of the conventional cell. After ≡ comes the shortest equivalent one.", "Our tests of these vibrations against measurement had no crystal with a partly filled 4f shell in the core.", "The values leave out spin–orbit coupling.", "The remaining notes are on the crystal's structure and ground state.", "Pr is calculated as trivalent, with its 4f electrons held in the core, so their moment and levels are left out. Its PAW file is pslibrary's, regenerated with an added f projector that was set by agreement with VASP.", "The gap in r²SCAN+rVV10 is typically 20 to 30% too narrow, by our tests.", "With spin–orbit coupling a gap in r²SCAN+rVV10 is usually too narrow, so it needn't be nearer the real one than the gap without.", "The ground state's values with spin–orbit coupling are our DFT code's without it, plus the changes that VASP finds in r²SCAN, since our DFT code can't add it with our PAW files that hold 4f electrons in the core."], "caution": "The crystal's structure or ground state is in some doubt; see the notes after the results.", "values": {"has_imaginary_modes": false, "highest_frequency_cm-1": 192, "optical_frequencies_at_gamma_cm-1": [22, 39, 42, 43, 43, 56, 58, 59, 59, 60, 61, 64, 66, 70, 94, 96, 98, 104, 105, 105, 106, 108, 113, 118, 119, 127, 138, 143, 149, 156, 178, 183, 184], "highest_longitudinal_frequency_at_gamma_cm-1": 192, "frequencies_at_zone_boundary_cm-1": {"q = (1, 0, 0) ≡ (0, 1, 0)": [11, 18, 25, 33, 38, 39, 42, 46, 46, 48, 54, 58, 59, 63, 66, 70, 73, 94, 97, 101, 104, 105, 105, 106, 108, 112, 119, 121, 127, 138, 144, 149, 157, 179, 184, 188], "q = (0, 0, 1/2)": [13, 13, 23, 23, 37, 37, 51, 51, 53, 53, 60, 60, 60, 60, 67, 67, 81, 81, 95, 95, 105, 105, 105, 105, 110, 110, 118, 118, 135, 135, 160, 160, 167, 167, 190, 190], "q = (1, 0, 1/2) ≡ (0, 1, 1/2)": [21, 21, 32, 32, 37, 37, 47, 47, 50, 50, 53, 53, 59, 59, 69, 69, 84, 84, 95, 95, 105, 105, 106, 106, 110, 110, 119, 119, 135, 135, 153, 153, 168, 168, 188, 188], "q = (1/2, 1/2, 0)": [34, 39, 40, 42, 48, 50, 51, 54, 54, 59, 61, 62, 65, 78, 79, 81, 85, 88, 97, 104, 106, 109, 110, 116, 119, 121, 125, 127, 130, 135, 141, 143, 151, 159, 176, 186], "q = (1/2, 1/2, 1/2)": [36, 36, 45, 45, 52, 52, 54, 54, 56, 56, 63, 63, 70, 70, 78, 78, 84, 84, 100, 100, 109, 109, 111, 111, 120, 120, 125, 125, 128, 128, 150, 150, 151, 151, 182, 182]}, "dispersion_cm-1": {"(ζ, 0, 0)": {"ζ = 0": [0, 0, 0, 22, 39, 42, 43, 43, 56, 58, 59, 59, 61, 61, 64, 66, 70, 93, 97, 98, 104, 105, 105, 108, 113, 118, 119, 127, 138, 143, 149, 155, 156, 178, 183, 184], "ζ = 1/2*": [34, 39, 40, 42, 48, 49, 51, 54, 54, 58, 61, 63, 64, 78, 79, 82, 85, 87, 97, 104, 106, 109, 110, 116, 119, 121, 125, 127, 130, 136, 141, 143, 151, 159, 176, 186], "ζ = 1": [11, 18, 25, 33, 38, 39, 42, 46, 46, 48, 54, 58, 59, 63, 66, 70, 73, 94, 97, 101, 104, 105, 105, 106, 108, 112, 119, 121, 127, 138, 144, 149, 157, 179, 184, 188]}, "(0, ζ, 0)": {"ζ = 0": [0, 0, 0, 22, 39, 42, 43, 43, 56, 58, 59, 59, 60, 61, 64, 66, 79, 93, 97, 98, 104, 105, 105, 106, 108, 113, 118, 120, 127, 138, 143, 153, 156, 183, 184, 184], "ζ = 1/2*": [8, 16, 21, 21, 39, 39, 42, 43, 52, 53, 58, 58, 59, 62, 65, 69, 75, 93, 97, 100, 104, 105, 106, 106, 108, 113, 119, 120, 127, 138, 143, 151, 157, 180, 184, 187], "ζ = 1": [11, 18, 25, 33, 38, 39, 42, 46, 46, 48, 54, 58, 59, 63, 66, 70, 73, 94, 97, 101, 104, 105, 105, 106, 108, 112, 119, 121, 127, 138, 144, 149, 157, 179, 184, 188]}, "(0, 0, ζ)": {"ζ = 0": [0, 0, 0, 23, 39, 42, 43, 43, 56, 59, 59, 59, 60, 61, 66, 70, 70, 93, 97, 98, 104, 105, 105, 106, 108, 113, 118, 119, 134, 138, 149, 156, 168, 178, 183, 192], "ζ = 1/4*": [6, 12, 17, 26, 32, 41, 46, 47, 55, 57, 59, 60, 60, 61, 66, 69, 72, 93, 94, 96, 104, 105, 105, 106, 109, 112, 118, 118, 135, 137, 154, 159, 166, 173, 186, 192], "ζ = 1/2": [13, 13, 23, 23, 37, 37, 51, 51, 53, 53, 60, 60, 60, 60, 67, 67, 81, 81, 95, 95, 105, 105, 105, 105, 110, 110, 118, 118, 135, 135, 160, 160, 167, 167, 190, 190]}}, "density_of_states": {"bin_width_cm-1": 10, "percent_of_modes": [0, 1, 2, 7, 8, 11, 9, 6, 4, 5, 9, 8, 8, 4, 3, 6, 2, 1, 5, 0]}, "mean_frequency_cm-1": 93, "mean_frequency_by_element_cm-1": {"Cs": 54, "Pr": 98, "Zn": 119, "Te": 96}, "debye_temperature_of_the_mean_frequency_K": 179, "widest_gap_cm-1": 0, "zero_point_energy_meV_per_atom": 17.3, "vibrational_free_energy_meV_per_atom": {"50 K": 15, "100 K": 7, "200 K": -26, "298 K": -71, "600 K": -252, "1000 K": -553}, "vibrational_entropy_J_per_K_mol_atoms": {"50 K": 10.4, "100 K": 22.9, "200 K": 38.7, "298 K": 48.4, "600 K": 65.6, "1000 K": 78.3}, "isochoric_heat_capacity_J_per_K_mol_atoms": {"50 K": 14.5, "100 K": 21.1, "200 K": 23.9, "298 K": 24.4, "600 K": 24.8, "1000 K": 24.9}, "isochoric_specific_heat_at_298_K_J_per_g_K": 0.203, "mean_on_site_force_constant_N_per_m": {"Cs": 25, "Pr": 96, "Zn": 65, "Te": 80}, "rms_displacement_along_one_axis_at_298_K_Å": {"Cs": 0.168, "Pr": 0.123, "Zn": 0.14, "Te": 0.123}, "rms_displacement_along_one_axis_at_0_K_Å": {"Cs": 0.052, "Pr": 0.041, "Zn": 0.053, "Te": 0.042}, "rms_displacement_by_axis_at_298_K_Å": {"Cs": {"a": 0.144, "b": 0.146, "c": 0.206}, "Pr": {"a": 0.104, "b": 0.148, "c": 0.113}, "Zn": {"a": 0.141, "b": 0.153, "c": 0.126}, "Te": {"a": 0.115, "b": 0.13, "c": 0.123}}}, "structure": {"cell": {"a": 4.498, "b": 16.671, "c": 12.006}, "sites": [["Cs", "4c", 0, 0.2576, 0.25], ["Pr", "4a", 0, 0, 0], ["Zn", "4c", 0, 0.5409, 0.25], ["Te", "4c", 0, 0.9417, 0.25], ["Te", "8f", 0, 0.3729, 0.565]], "relaxed_in": "r²SCAN+rVV10", "starting_structure": "a measured one from the Crystallography Open Database"}, "ground_state": {"method": "r²SCAN+rVV10", "program": "our DFT code", "energy_above_hull_meV_per_atom": 0, "magnetic_order_without_4f_moments": "none"}, "notes_on_the_results": {"notes": ["The zone's boundary is listed only where a wave doubles the cell. The softest mode there has 51% of its kinetic energy on Te, 21% on Cs and 21% on Pr, and moves the atoms mostly along c.", "The spectrum has no gap wider than 6 cm⁻¹.", "The remaining notes are on the crystal's structure and ground state.", "The ground state's band edges weren't searched for again with spin–orbit coupling, so its gap with that may be too wide."]}, "run_times": {"this_property": ["Our DFT code, r²SCAN+rVV10 single point, 56 runs: from 12 s (12 atoms, 64 k-points) to 45 s (24 atoms, 32 k-points) on 16 vCPUs (AMD EPYC), summing to 25 min.", "Our DFT code, r²SCAN DFPT permittivity and Born charges with their ground state (12 atoms, 48 k-points, 256-point k-mesh for the field's response in a reduced basis): 5.6 min on 16 vCPUs (AMD EPYC).", "phonopy, phonon spectrum and thermal properties from given force constants (12 atoms): 2 s on 4 vCPUs (AMD EPYC).", "phonopy, phonon density of states from given force constants (12 atoms): 2 s on 4 vCPUs (AMD EPYC).", "phonopy, phonon dispersion from given force constants (12 atoms): 1 s on 4 vCPUs (AMD EPYC).", "Together these used 8.2 vCPU-hours."]}}